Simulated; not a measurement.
{"formula": "C6H16I4N2Pb", "space_group": "P2_1/c", "property": "refractive index and optical absorption", "method": {"name": "r²SCAN+rVV10 by independent particles, moved to HSE06's gap, without excitons, local fields, phonons or spin–orbit coupling", "program": "dft", "known_error": "In our tests on 54 crystals with direct gaps over 1.2 eV, it missed the refractive index measured below the gap by 3% on average, while Abbe numbers were about a quarter too high, and absorption near the edge was often only half the measured."}, "notes": ["Local fields would lower the index and the absorption most for light polarised perpendicular to its layers. In our tests on four layered semiconductors, that index less the one within the layers was 0.2 to 0.6 too high, so a large birefringence may be half the real one, and a small one many times too small or of the wrong sign. If p, d or f levels of Pb and I form a band edge, spin–orbit coupling mixes them, which can shrink the spread between polarisations.", "The onsets share the error of HSE06's gap. In our tests on ten halides of Tl or Pb, HSE06 without spin–orbit coupling missed the measured gap by 0.3 eV on average, either way.", "If this is a halide perovskite, its gap with the coupling is far too narrow: in our tests by 0.5 eV with germanium, and in static cubic cells by 1.1 to 2.1 with tin and 1.5 with lead.", "Coordinates of k are in the reciprocal axes of the conventional cell.", "The remaining notes are on the crystal's structure and ground state.", "Without spin–orbit coupling, the gap in r²SCAN+rVV10 of a halide of Tl or Pb is typically about 10% too narrow.", "With spin–orbit coupling a gap in r²SCAN+rVV10 is usually too narrow, so it needn't be nearer the real one than the gap without."], "caution": "Some of these results are doubtful; see the notes after them.", "structure": {"cell": {"a": 11.806, "b": 8.945, "c": 8.602, "beta": 109.72}, "sites": [["N", "4e", 0.2418, 0.0369, 0.6758], ["H", "4e", 0.1811, 0.531, 0.0906], ["H", "4e", 0.2182, 0.4565, 0.2809], ["H", "4e", 0.235, 0.1442, 0.6276], ["H", "4e", 0.3014, 0.7476, 0.7065], ["H", "4e", 0.3303, 0.6138, 0.9695], ["H", "4e", 0.4298, 0.0538, 0.8052], ["H", "4e", 0.4899, 0.5865, 0.0904], ["H", "4e", 0.4606, 0.7266, 0.3285], ["Pb", "2a", 0, 0, 0], ["C", "4e", 0.3657, 0.5196, 0.2193], ["C", "4e", 0.3817, 0.6846, 0.2325], ["C", "4e", 0.3989, 0.6015, 0.0898], ["I", "4e", 0.0525, 0.6946, 0.8339], ["I", "4e", 0.2779, 0.0854, 0.0983]], "relaxed_in": "r²SCAN+rVV10", "starting_structure": "a measured one from the Crystallography Open Database"}, "values": {"refractive_index_at_long_wavelengths": 1.97, "electronic_permittivity": 3.89, "refractive_index_at_589_nm": 2.09, "refractive_index_at_589_nm_by_polarisation": {"perpendicular to the bc plane": 2.02, "along c": 2.12, "along b": 2.14}, "birefringence_at_long_wavelengths": 0.071, "birefringence_at_589_nm": 0.122, "abbe_number": 9.0, "onset_of_direct_absorption_at_1_per_μm_eV": 2.9, "onset_above_band_gap_eV": 0.0, "onset_of_direct_absorption_at_10_per_μm_eV": 3.36, "direct_absorption_at_589_nm_per_μm": 0, "efficiency_of_an_ideal_solar_cell_0.5_μm_thick_by_direct_absorption_percent": 5.8}, "ground_state": {"method": "r²SCAN+rVV10", "program": "dft", "energy_above_hull_meV_per_atom": 134, "magnetic_order": "none"}, "notes_on_the_results": {"notes": ["Every transition is moved up by 0.30 eV, which makes the least direct gap 2.90 eV, as in HSE06. That is also its band gap.", "The transition across r²SCAN+rVV10's least direct gap, at the zone-boundary point k = (0.5, 0, 0), is allowed: its Kane energy 2|p|²/m is 4.62 eV, as a mean over polarisations. That is summed over the 2 transitions within about 0.03 eV of the lowest.", "Some polarisation reaches 1 per μm at 2.90 eV, and at 3.47 eV all of them do, a spread of 0.57 eV. The first polarisation lies along c and the last perpendicular to the bc plane, 89° apart.", "Up to 10 eV, the mean ε₂, smoothed by 0.1 eV, has peaks of 1.8 at 3.5 eV, 3.9 at 4.2 eV, 4.2 at 4.8 eV and 4.1 at 7.6 eV.", "Sunlight (AM1.5G) offers 2.4 mA/cm² above the band gap of 2.90 eV, of which a film 500 nm thick on a mirror, with no reflection at its front, absorbs 2.4. With only the radiative loss of a perfect absorber with that gap, a film's efficiency would be 5.8%.", "Spin–orbit coupling, which is left out, narrows the least direct gap by 0.90 eV, and may move the onsets by as much. The absorption at 589 nm could then be much stronger. The Abbe number would be lower, with the edge so near to blue light. A solar cell's efficiency could be far from this one.", "The remaining notes are on the crystal's structure and ground state.", "The ground state's band edges weren't searched for again with spin–orbit coupling, so its gap with that may be too wide."]}, "run_times": {"this_property": ["HSE06 single point with band energies (58 atoms, 12 k-points, bands at 6 k-points): 51 s on 32 vCPUs (AMD EPYC).", "r²SCAN+rVV10 single point with independent-particle optics (58 atoms, 24 k-points, 311 bands, k·p interpolation between the k-points): 91 s on 16 vCPUs (AMD EPYC).", "r²SCAN+rVV10 single point with independent-particle optics (58 atoms, 24 k-points, 1 k-point for the optics, 92 empty bands): 41 s on 16 vCPUs (AMD EPYC).", "Together these used 62 vCPU-minutes."]}}